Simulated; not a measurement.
{"formula": "Ti2Cu3", "space_group": "I4/mmm", "property": "phonon-limited electrical resistivity", "method": {"name": "An attempt at harmonic phonons and their coupling to each spin's electrons by linear response in PBEsol, without spin–orbit coupling", "program": "dft", "known_error": "It leaves out magnons and disorder of the spins, and in our tests it gave 0.24 to 0.79 times the measured resistivities of seven magnets that are ordered at 300 K, and Fe's current a polarisation of 21%, against 77% measured in a film (arXiv:2412.20531)."}, "notes": ["It's in PBEsol since we don't run r²SCAN's linear response on magnets.", "The remaining notes are on the crystal's structure and ground state.", "A real form can lie above another if it is made at high pressure or temperature. DFT can also misrank two forms, as r²SCAN puts rutile above anatase, and hcp Co above bcc.", "r²SCAN can give a metal moments that are too large, or that the real one lacks, and can choose the wrong order."], "caution": "Some of these results are doubtful; see the notes after them.", "values": {"resistivity_300K_microohm_cm": null}, "structure": {"cell": {"a": 3.099, "c": 14.207}, "sites": [["Ti", "4e", 0, 0, 0.3952], ["Cu", "2a", 0, 0, 0], ["Cu", "4e", 0, 0, 0.2062]], "relaxed_in": "r²SCAN", "starting_structure": "a calculated one from the Materials Project"}, "ground_state": {"method": "r²SCAN", "program": "dft", "energy_above_hull_meV_per_atom": 40, "magnetic_order": "antiferromagnetic", "kind_of_order_is_decided_in_this_method": false}, "notes_on_the_results": {"notes": ["No value is given. PBEsol loses or turns 41% of its moments, so the response would be of another state than the ground state's. Either state may be the real one.", "Its moments change by 27% with the smearing and k-points of the linear response, so they are too fragile for it.", "The run wasn't on the structure given, but on the one to which it relaxes again in PBEsol.", "The remaining notes are on the crystal's structure and ground state.", "Another structure of this formula, a measured one (COD 1525232) in space group P4/nmm, lies 38 meV per atom below the crystal.", "The magnetic order is undecided, since the lowest states are too close to rank with confidence."]}, "run_times": {"this_property": ["PBEsol single point, 2 runs (10 atoms, spin-polarised): 7 s (64 k-points) and 41 s (676 k-points) on 4 vCPUs.", "PBEsol relaxation (10 atoms, 288 k-points, spin-polarised, 6 steps): 24 s on 4 vCPUs (Intel Xeon 6975P-C).", "PBEsol DFPT electron–phonon coupling with its ground state and Boltzmann resistivity, stopped early after an imaginary phonon (10 atoms, 432 k-points, 16-point q-mesh, spin-polarised): 9.2 min on 60 vCPUs (AMD EPYC).", "Together these used 9.2 vCPU-hours."]}}